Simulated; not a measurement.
{"formula": "Cu2NpRuO8", "space_group": "Cmmm", "property": "relaxed structure and formation energy", "method": {"name": "r²SCAN+U (U = 3 eV on Cu)", "program": "dft", "known_error": "On oxides, oxysalts and halides of mono- and divalent Cu in our tests, each left out of the fit of its elements' energies, it missed measured formation enthalpies by 0.02 eV per atom on average."}, "notes": ["A learned potential took the relaxation's first steps, and DFT finished it. No distortion of lower symmetry was looked for, except any that an order of spins or orbitals brings, so the crystal may be unstable against one.", "The values with spin–orbit coupling rest on a further run, with no atom moved and the spins started along c. All the others leave it out. With Pa to Cm we haven't tested the coupling's effect on the formation energy against measurement, and it can differ much between functionals and between programs.", "The hull is built from a list of measured and predicted phases of these elements, in the same method. Most of those were relaxed by a learned potential and then loosely by DFT, which in a few left the potential's cell as it was.", "The energies of the metals with a U, and of O₂, F₂ and Cl₂, each have a shift that is fitted to measured formation enthalpies.", "A label such as O1 counts that element's sites, in the structure's order.", "Our list of phases has no other structure of this formula, so none was compared.", "A partly filled 5f shell has several states in r²SCAN, and a calculation can end in one that is up to 0.1 eV per atom above the lowest, with another gap and another ranking of the magnetic orders.", "The moments on neptunium are the spins alone, without the orbital moment, which opposes the spin and is usually as large or larger. The real moments on neptunium, and their order, may be quite different, or they may vanish.", "Neptunium has no stable isotope, so this crystal is radioactive.", "r²SCAN+U can choose the wrong magnetic order, or give one to a crystal that really has none.", "Where Cu is beyond divalent, the gap and the moments can be false: r²SCAN with a U gave both to LaCuO₃, whose films are paramagnetic metals (Wang et al., arXiv:2504.07369, 2025)."], "caution": "Some of these results are doubtful; see the notes after them.", "structure": {"cell": {"a": 6.487, "b": 6.441, "c": 6.417}, "sites": [["Cu", "4k", 0, 0, 0.2652], ["Np", "2b", 0.5, 0, 0], ["Ru", "2c", 0.5, 0, 0.5], ["O", "4g", 0.2062, 0, 0], ["O", "4h", 0.2259, 0, 0.5], ["O", "8n", 0, 0.295, 0.2665]], "relaxed_in": "r²SCAN+U (U = 3 eV on Cu)", "before_relaxation": {"source": "a calculated one from the Alexandria database", "space_group": "Cmmm", "cell": {"a": 6.484, "b": 6.715, "c": 6.312}, "sites": [["Cu", "4k", 0, 0, 0.2636], ["Np", "2b", 0.5, 0, 0], ["Ru", "2c", 0.5, 0, 0.5], ["O", "4g", 0.2005, 0, 0], ["O", "4h", 0.2166, 0, 0.5], ["O", "8n", 0, 0.3016, 0.2585]]}}, "values": {"formation_energy_eV_per_atom": -1.603, "energy_above_hull_meV_per_atom": 32, "band_gap_eV": 0.4, "gap_is_direct": false, "least_direct_gap_eV": 0.52, "density_g_per_cm3": 7.35, "volume_Å3_per_atom": 11.17, "magnetic_order": "ferrimagnetic", "kind_of_order_is_decided_in_this_method": false, "net_moment_μB_per_formula_unit": 1.0, "formation_energy_with_spin_orbit_eV_per_atom": -1.625, "band_gap_with_spin_orbit_eV": 0.37, "dimensions_of_bonding": 3, "is_polar": false, "nearest_neighbours_Å": {"Ru–O": 1.78, "Cu–O": 1.9, "Np–O": 1.91}, "neighbours": {"Cu": "6 O (2 at 1.90, 2 at 2.10 and 2 at 2.16 Å) [CuO₆ octahedron, uneven bonds, angles 76 to 98°]", "Np": "6 O (2 at 1.91 and 4 at 2.16 Å, the nearest two 180° apart) [NpO₆ octahedron, uneven bonds, angles 75 to 105°]", "Ru": "6 O (2 at 1.78 and 4 at 2.00 Å, the nearest two 180° apart) [RuO₆ octahedron, uneven bonds, angles 83 to 97°]", "O1": "1 Np at 1.91 Å and 2 Cu at 2.16 Å", "O2": "1 Ru at 1.78 Å and 2 Cu at 2.10 Å", "O3": "1 Cu at 1.90 Å, 1 Ru at 2.00 Å and 1 Np at 2.16 Å"}, "shortest_distances_of_other_pairs_Å": {"Cu–Cu": 3.01, "Np–Ru": 3.21, "Cu–Ru": 3.56, "Cu–Np": 3.64}, "lowest_mixture_of_other_formulas": [{"formula": "CuNpO4", "space_group": "P2_1/c", "share_of_atoms": 0.5, "formation_energy_eV_per_atom": -2.336, "structure_is_from": "Alexandria"}, {"formula": "Ru2O5", "space_group": "C2/c", "share_of_atoms": 0.292, "formation_energy_eV_per_atom": -1.136, "structure_is_from": "Alexandria"}, {"formula": "CuO", "space_group": "C2/c", "share_of_atoms": 0.167, "formation_energy_eV_per_atom": -0.813, "structure_is_from": "the Materials Project"}, {"formula": "O2", "share_of_atoms": 0.042}], "energy_above_that_mixture_meV_per_atom": 32}, "notes_on_the_results": {"notes": ["Through its 6 O, Cu shares edges with 2 Cu, and corners with 4 Np and 4 Ru. Through its 6 O, Np shares edges with 2 Ru, and corners with 8 Cu. Through its 6 O, Ru shares edges with 2 Np, and corners with 8 Cu.", "The formation energy is relative to Cu's fitted energy, α-Np, hcp Ru and O₂'s fitted energy.", "The magnetic order is undecided, since most of the net moment is that of Np spins, alone or in chains or layers, on which the other spins' couplings largely cancel, and no order was obtained that differs only in that these alternate.", "Occupations of the d shells' natural orbitals, out of 1 for each spin, with U = 3 eV on Cu: Cu, majority 0.99 × 3, 0.97 × 2 and minority 0.99 × 3, 0.96, 0.37.", "The electrons with a U may settle in several states, and this is the lowest that a search found in this cell.", "The band gap runs from the top of the valence bands at a point near k = (0.18, 0.46, 0.5) in the minority spin to the bottom of the conduction bands at a point near k = (0.71, 0, 0.5) in the other. The least direct gap within one spin lies at the zone-boundary point k = (0.5, 0.5, 0.5). r²SCAN puts the filled 5f levels of neptunium too high and the empty ones too low, so the real gap may be much wider than r²SCAN's, as it was by 1.5 to 2 eV in our tests of three dioxides. Here k is in the reciprocal axes of the conventional cell.", "Spin–orbit coupling changes the gap by at most a third, and on average narrows the direct gaps by under a third of the least one, so the bands are taken not to be inverted by it."]}, "run_times": {"relaxation_and_ground_state": ["The learned potential PET-OMat, first guess at the structure, which DFT may not use (12 atoms): 7 s on 4 vCPUs (Intel Xeon).", "r²SCAN+U single point, 13 runs (12 atoms): from 10 s (150 k-points, light settings) to 68 s (150 k-points, spin-polarised, light settings) on 4 vCPUs, summing to 7.6 min.", "r²SCAN+U single point, 25 runs (spin-polarised): from 19 s (12 atoms, 150 k-points, light settings) to 2.1 min (24 atoms, 96 k-points, light settings) on 16 vCPUs, summing to 20 min.", "r²SCAN+U search for the lowest filling of the orbitals, 2 runs (12 atoms, 32 k-points, spin-polarised, light settings): 21 to 71 s each on 4 vCPUs (Intel Xeon).", "r²SCAN+U relaxation, 3 runs (spin-polarised): from 32 s (12 atoms, 150 k-points, 5 steps) to 2.6 min (24 atoms, 392 k-points, 4 steps) on 16 vCPUs, summing to 5.5 min.", "r²SCAN+U single point with band energies, 3 runs (12 atoms, 784 k-points, spin-polarised): from 77 s (bands at 30 k-points) to 1.8 min (bands at 175 k-points) on 16 vCPUs (Intel Xeon), summing to 4.7 min.", "r²SCAN+U single point with band energies (12 atoms, 96 k-points, bands at 19 k-points, spin-polarised): 93 s on 4 vCPUs (Intel Xeon).", "r²SCAN+U+SOC single point with band energies, 2 runs (12 atoms, 96 k-points): 90 s (bands at 19 k-points) and 4.3 min (with a search for the band edges over many further k-points) on 16 vCPUs (Intel Xeon).", "Together these used 10 vCPU-hours."]}}